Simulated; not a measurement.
{"material": "amorphous SiO₂/largely crystalline HfO₂ with an oxide layer of 75% Yb and 25% Ta", "family": "dipole layers between amorphous silica and largely crystalline hafnia", "design": {"dopant": "Yb", "codopant": "Ta", "share": 25}, "added_cations_1e14_per_cm2": {"Ta": 1.81, "Yb": 5.44}, "method": "Learned potentials made this structure. NEP89 quenched the two films, and PET-MAD relaxed them, and then, with every mass set to 25 u, melted the middle of the stack at 5000 K, held it at 3200 K for 4.5 ps, cooled it to 1400 K in 9 ps and then to 100 K, and relaxed it. r²SCAN in VASP at 420 eV (PAW, Γ point, dipole correction) then relaxed it for up to 12 steps, towards 0.12 eV/Å. Atoms tagged 0 stayed where the potentials put them, and those tagged 2 moved as one body. A threshold shift is the vacuum step of a blank, which is the same stack with a layer of HfO₂, less this stack's. The learned potential is poor for open 4f shells, so it melted Lu in place of Yb, and only the DFT relaxation tells the two apart. There Yb is trivalent, with its 4f electrons held in the core, so their levels are left out of the gap. Our DFT code has no PAW file of Eu, Gd or Yb with 4f in the core, so VASP calculated these cells. The undoped ones are our DFT code's.", "check_against_measurements": "This method missed its check: for six elements, differences between mean shifts were 0.32 V off, where 0.25 was allowed and predicting no change gives 0.44. That supports a large change's direction, and not its size. The other quantities are unchecked. No measured shift was compared for Yb.", "limits": "There is no silicon channel, gate metal or fixed charge, and the layer was put at the interface by hand. The potentials have no explicit long-range electrostatics. PET-MAD's energies favour large dipoles more than r²SCAN's do, so it probably exaggerates differences between layers. The slab's free faces can set its gap. The melt's height is fixed by an assumed volume for each oxide, which the added thickness mostly repeats.", "note": "This is one small glass. Its step scatters from glass to glass by 0.6 to 1.2 V, depending on the layer, so only the mean of many is a prediction. A state's shares are of its weight inside VASP's PAW spheres, and another division would give other shares.", "zero_of_the_shifts": "The blank only adds HfO₂ to HfO₂, which should shift nothing, yet its vacuum step lies 0.26 ± 0.05 V from that of the stack with no layer, for an unknown cause. So the zero of these shifts is unsure by about that much, and those from the blank were mostly more negative than the measured ones.", "threshold_shift_of_all_cells_V": {"mean": 0.003, "standard_error": 0.075, "cells": 128, "mean_from_the_stack_with_no_layer": 0.268}, "r2SCAN": {"vacuum_step_hafnia_less_silica_eV": -1.978, "slab_gap_eV": 3.632, "highest_filled_state_shares": {"O": 0.96, "Si": 0.0, "Hf": 0.0, "Yb": 0.03, "Ta": 0.0}, "lowest_empty_state_shares": {"O": 0.15, "Si": 0.0, "Hf": 0.08, "Yb": 0.04, "Ta": 0.72}, "threshold_shift_V": 0.275, "largest_force_left_eV_per_angstrom": 0.637, "dopants": {"Ta": {"effective_coordination_number": 4.66, "oxygen_bond_angstrom": 1.945, "share_of_its_oxygens_on_Si": 0.18, "share_of_its_oxygens_on_Hf": 0.64}, "Yb": {"effective_coordination_number": 5.17, "oxygen_bond_angstrom": 2.185, "share_of_its_oxygens_on_Si": 0.41, "share_of_its_oxygens_on_Hf": 0.66}}, "Si_O_Si_bridges": 42, "oxygens_on_one_Si": 12, "O_O_bonds": 0}, "structure_from_the_learned_potentials": {"cell_angstrom": [10.5, 10.5, 29.0], "elements": "O O O O O Si Si Si Si O Si Si O O O O O O O O Si Si O O Si Si O O O O Si O O Si Si O O Si O O Si Si Si Si O Si O O O O O O Si Si O O O Si O O O O O Si O O O O O Si O O Hf O Hf Hf Hf Hf O O O O O O O O O O O Hf O O O O O O O O O O O O O O Hf Hf Hf O O O O O Hf Hf Hf O O O O O Hf Hf Hf Hf Hf Hf O Hf O Hf Hf O O O O O Hf Hf O O Hf O O O Yb O O O Yb Yb Ta O O O O Yb Yb O O O O Ta Yb O O O", "tags": "0110100111100100111001010110001111000011111110111000011100000000001110012211112111212112212221211212122112122121212112121221222211221111212221121111111111111111111111", "positions_angstrom": [[1.5, 6.109, 8.517], [8.169, 1.275, 12.132], [8.974, 1.058, 17.756], [9.453, 1.032, 5.191], [0.051, 7.478, 10.183], [4.208, 8.184, 6.196], [9.647, 2.476, 5.985], [8.116, 5.719, 13.813], [10.118, 3.418, 14.923], [3.889, 9.205, 10.51], [8.246, 4.65, 9.326], [3.072, 6.487, 8.384], [7.533, 4.379, 7.887], [10.222, 8.905, 12.727], [8.498, 3.562, 5.572], [2.8, 2.696, 7.51], [2.114, 1.432, 9.735], [0.023, 2.014, 11.202], [5.905, 7.566, 11.256], [9.347, 2.106, 7.549], [7.524, 4.675, 6.3], [8.913, 1.9, 10.868], [7.769, 8.031, 7.629], [1.117, 3.958, 15.536], [6.704, 9.218, 7.659], [0.029, 6.582, 8.829], [8.052, 6.409, 12.405], [3.265, 4.152, 5.425], [8.193, 6.123, 5.916], [9.105, 8.671, 5.389], [1.147, 0.878, 10.895], [6.733, 4.874, 14.21], [8.878, 0.786, 9.679], [2.676, 3.714, 14.988], [9.963, 10.041, 5.702], [0.976, 9.902, 5.182], [5.645, 8.907, 6.474], [2.952, 1.328, 8.374], [5.667, 0.538, 10.996], [3.81, 2.956, 15.918], [7.44, 7.137, 11.059], [4.255, 7.685, 11.019], [10.03, 8.72, 11.136], [2.916, 1.249, 13.478], [9.737, 5.196, 9.061], [2.338, 2.895, 5.953], [8.377, 8.476, 10.889], [3.708, 6.665, 9.877], [7.47, 5.925, 9.985], [3.351, 7.867, 7.549], [0.69, 3.065, 5.821], [9.98, 10.101, 7.324], [4.397, 5.188, 6.064], [4.976, 10.231, 9.826], [5.933, 9.166, 9.059], [4.238, 8.445, 18.156], [5.934, 4.643, 5.86], [2.359, 10.478, 5.798], [3.961, 5.355, 7.632], [3.424, 9.337, 5.376], [2.252, 0.192, 7.43], [2.692, 1.472, 5.203], [4.458, 0.77, 8.638], [8.807, 7.499, 6.522], [10.143, 7.243, 7.386], [4.354, 6.725, 5.449], [10.154, 1.962, 14.308], [8.32, 3.339, 10.301], [2.104, 0.679, 12.201], [9.003, 0.622, 8.106], [7.481, 0.161, 7.676], [3.691, 7.388, 12.484], [3.755, 5.053, 23.389], [4.905, 3.302, 23.813], [8.072, 8.546, 19.718], [7.56, 1.247, 16.285], [0.146, 6.858, 18.58], [0.034, 10.278, 18.368], [10.155, 3.312, 23.817], [1.31, 10.228, 20.111], [4.181, 5.2, 18.089], [9.324, 5.406, 17.939], [2.463, 3.31, 23.764], [6.172, 10.198, 16.349], [5.225, 5.053, 22.0], [1.188, 1.524, 18.182], [9.079, 3.237, 19.519], [5.224, 8.555, 21.997], [10.151, 10.311, 23.812], [5.369, 10.129, 18.345], [7.71, 10.309, 23.763], [7.752, 8.559, 21.806], [5.226, 1.556, 21.995], [1.407, 5.228, 18.195], [2.46, 10.306, 23.76], [0.579, 10.016, 16.267], [9.196, 3.314, 16.289], [2.504, 1.562, 21.805], [6.759, 5.156, 18.223], [2.502, 8.56, 21.8], [9.364, 4.671, 14.112], [4.902, 10.305, 23.81], [4.9, 6.803, 23.812], [2.346, 2.749, 13.722], [5.358, 6.79, 18.476], [1.09, 10.311, 22.287], [2.504, 1.54, 19.718], [7.753, 5.057, 21.808], [10.151, 6.808, 23.813], [3.897, 6.793, 19.991], [7.708, 6.812, 23.763], [8.417, 9.962, 15.297], [6.344, 3.306, 22.288], [7.923, 1.518, 19.666], [1.094, 3.312, 22.289], [9.139, 10.338, 19.934], [6.639, 6.841, 20.131], [7.755, 1.561, 21.807], [6.463, 1.46, 18.152], [7.712, 3.309, 23.764], [2.788, 5.013, 19.636], [3.753, 8.554, 23.386], [9.003, 8.558, 23.391], [8.078, 5.032, 19.754], [6.34, 6.805, 22.288], [9.006, 5.058, 23.392], [2.459, 6.81, 23.756], [3.758, 1.555, 23.388], [1.388, 6.924, 20.153], [5.453, 3.188, 14.639], [6.341, 10.307, 22.287], [10.474, 8.56, 22.001], [1.34, 3.346, 20.147], [6.628, 3.312, 20.128], [5.886, 7.009, 16.247], [2.397, 0.189, 14.627], [9.007, 1.56, 23.392], [2.845, 8.573, 19.732], [10.476, 1.564, 22.001], [2.504, 5.055, 21.803], [1.088, 6.809, 22.284], [6.856, 1.774, 14.44], [3.653, 0.291, 17.22], [10.474, 5.059, 21.999], [7.806, 5.046, 16.426], [9.21, 6.782, 20.042], [3.681, 4.899, 14.454], [6.594, 10.23, 20.089], [10.335, 10.37, 14.253], [6.457, 0.324, 12.835], [7.015, 8.517, 15.679], [3.096, 8.126, 15.528], [9.496, 8.485, 18.148], [3.874, 10.435, 19.784], [3.75, 3.086, 19.513], [4.36, 6.957, 14.354], [5.374, 3.422, 18.248], [4.54, 1.488, 13.492], [6.12, 8.682, 14.104], [1.62, 8.64, 18.048], [6.834, 8.51, 18.077], [2.486, 9.659, 16.317], [0.159, 3.446, 18.095], [8.23, 6.835, 15.054], [0.422, 9.971, 10.519], [6.479, 3.264, 16.359]]}, "structure_after_r2SCAN": {"cell_angstrom": [10.5, 10.5, 29.0], "elements": "O O O O O Si Si Si Si O Si Si O O O O O O O O Si Si O O Si Si O O O O Si O O Si Si O O Si O O Si Si Si Si O Si O O O O O O Si Si O O O Si O O O O O Si O O O O O Si O O Hf O Hf Hf Hf Hf O O O O O O O O O O O Hf O O O O O O O O O O O O O O Hf Hf Hf O O O O O Hf Hf Hf O O O O O Hf Hf Hf Hf Hf Hf O Hf O Hf Hf O O O O O Hf Hf O O Hf O O O Yb O O O Yb Yb Ta O O O O Yb Yb O O O O Ta Yb O O O", "tags": "0110100111100100111001010110001111000011111110111000011100000000001110012211112111212112212221211212122112122121212112121221222211221111212221121111111111111111111111", "positions_angstrom": [[1.5, 6.109, 8.517], [8.213, 1.194, 12.235], [8.433, 1.291, 17.607], [9.453, 1.032, 5.191], [0.016, 7.485, 10.183], [4.208, 8.184, 6.196], [9.647, 2.476, 5.985], [7.811, 6.05, 13.777], [9.867, 3.732, 14.843], [3.832, 9.271, 10.439], [8.211, 4.646, 9.344], [3.072, 6.487, 8.384], [7.533, 4.379, 7.887], [9.943, 9.128, 12.6], [8.498, 3.562, 5.572], [2.8, 2.696, 7.51], [2.083, 1.46, 9.712], [-0.035, 1.972, 11.199], [5.808, 7.624, 11.209], [9.347, 2.106, 7.549], [7.524, 4.675, 6.3], [8.852, 1.878, 10.888], [7.769, 8.031, 7.629], [0.881, 4.263, 15.368], [6.704, 9.218, 7.659], [0.024, 6.576, 8.83], [7.941, 6.681, 12.363], [3.265, 4.152, 5.425], [8.193, 6.123, 5.916], [9.105, 8.671, 5.389], [1.114, 0.873, 10.844], [6.445, 5.153, 14.1], [8.819, 0.782, 9.689], [2.421, 3.998, 14.834], [9.963, 10.041, 5.702], [0.976, 9.902, 5.182], [5.645, 8.907, 6.474], [2.952, 1.328, 8.374], [5.655, 0.575, 10.986], [3.568, 3.254, 15.782], [7.342, 7.229, 10.937], [4.172, 7.757, 10.961], [9.93, 8.778, 11.015], [2.748, 1.535, 13.381], [9.704, 5.205, 9.104], [2.338, 2.895, 5.953], [8.306, 8.514, 10.642], [3.693, 6.668, 9.869], [7.395, 5.904, 10.005], [3.351, 7.867, 7.549], [0.69, 3.065, 5.821], [9.98, 10.101, 7.324], [4.397, 5.188, 6.064], [4.982, 10.249, 9.81], [5.938, 9.175, 9.063], [3.745, 8.741, 18.036], [5.934, 4.643, 5.86], [2.359, 10.478, 5.798], [3.961, 5.355, 7.632], [3.424, 9.337, 5.376], [2.252, 0.192, 7.43], [2.692, 1.472, 5.203], [4.458, 0.77, 8.638], [8.807, 7.499, 6.522], [10.143, 7.243, 7.386], [4.354, 6.725, 5.449], [9.913, 2.339, 14.122], [8.251, 3.322, 10.34], [2.054, 0.756, 12.17], [9.003, 0.622, 8.106], [7.481, 0.161, 7.676], [3.495, 7.508, 12.374], [3.254, 5.311, 23.208], [4.404, 3.56, 23.632], [7.573, 8.818, 19.558], [7.036, 1.469, 16.161], [-0.353, 7.137, 18.457], [-0.485, 10.547, 18.221], [9.654, 3.569, 23.636], [0.806, 10.492, 19.951], [3.681, 5.473, 17.93], [8.868, 5.638, 17.878], [1.962, 3.567, 23.583], [5.626, 10.489, 16.23], [4.725, 5.311, 21.818], [0.642, 1.771, 18.064], [8.541, 3.491, 19.375], [4.724, 8.813, 21.816], [9.651, 10.568, 23.631], [4.831, 10.426, 18.265], [7.209, 10.567, 23.582], [7.251, 8.816, 21.624], [4.726, 1.814, 21.814], [0.918, 5.51, 18.089], [1.96, 10.564, 23.579], [0.095, 10.377, 16.037], [8.957, 3.577, 16.208], [2.004, 1.819, 21.624], [6.28, 5.447, 18.003], [2.002, 8.818, 21.619], [9.055, 5.043, 14.188], [4.402, 10.563, 23.629], [4.399, 7.061, 23.631], [2.173, 3.044, 13.537], [4.849, 7.054, 18.319], [0.59, 10.569, 22.106], [2.056, 1.737, 19.517], [7.253, 5.315, 21.627], [9.65, 7.066, 23.632], [3.383, 7.046, 19.811], [7.208, 7.07, 23.582], [7.838, 10.271, 15.036], [5.843, 3.563, 22.107], [7.404, 1.795, 19.506], [0.593, 3.57, 22.108], [8.632, 10.609, 19.774], [6.123, 7.095, 19.961], [7.254, 1.819, 21.626], [5.937, 1.724, 18.027], [7.212, 3.567, 23.583], [2.312, 5.253, 19.475], [3.252, 8.812, 23.205], [8.503, 8.816, 23.21], [7.538, 5.304, 19.581], [5.839, 7.063, 22.107], [8.506, 5.316, 23.211], [1.958, 7.068, 23.575], [3.258, 1.813, 23.207], [0.874, 7.214, 20.01], [5.202, 3.509, 14.46], [5.841, 10.564, 22.106], [9.974, 8.818, 21.82], [0.875, 3.591, 19.997], [6.105, 3.603, 19.955], [5.306, 7.332, 16.127], [2.293, 0.644, 14.668], [8.506, 1.818, 23.211], [2.333, 8.83, 19.576], [9.976, 1.822, 21.82], [2.003, 5.313, 21.622], [0.588, 7.067, 22.103], [6.627, 2.118, 14.293], [3.052, 0.685, 17.365], [9.974, 5.317, 21.818], [7.496, 5.224, 16.291], [8.687, 7.066, 19.891], [3.411, 5.199, 14.339], [6.101, 10.491, 19.942], [9.651, 10.766, 13.892], [6.24, 0.494, 12.89], [6.507, 8.772, 15.632], [2.527, 8.517, 15.4], [8.982, 8.76, 17.997], [3.402, 10.64, 19.778], [3.239, 3.321, 19.273], [3.881, 7.289, 14.333], [4.863, 3.717, 17.993], [4.368, 1.78, 13.355], [5.611, 8.942, 14.034], [1.08, 8.94, 17.925], [6.33, 8.796, 17.921], [1.977, 10.078, 16.195], [-0.302, 3.707, 18.07], [7.77, 7.156, 15.037], [0.426, 9.967, 10.423], [6.152, 3.492, 16.218]]}, "run_times": ["melt and quench of 2 cells with the learned potential PET-MAD, 64 runs (166 atoms): 2,061 to 5,567 s each on 4 vCPUs (AMD EPYC, Intel Xeon).", "r²SCAN relaxation in VASP, 128 runs (166 atoms): 935 to 7,889 s each on 16 vCPUs (AMD EPYC, Intel Xeon).", "HSE06 single point in VASP, 4 runs (166 atoms): 1,552 to 1,945 s each on 16 vCPUs (AMD EPYC)."]}